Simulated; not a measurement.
{"formula": "Ba(SCN)Cl·H2O", "space_group": "Pnma", "property": "lattice thermal conductivity", "of": {"temperature_K": 600}, "method": {"name": "the phonons' Boltzmann equation with three-phonon, four-phonon and isotope scattering, and wave-like tunnelling between branches, on forces from r²SCAN+rVV10", "program": "The DFT code, phono3py 4.13 and FourPhonon 1.3, with our own scripts for the force constants", "known_error": "In our tests near 300 K, some in PBEsol, crystals that were too anharmonic for this method or had imaginary modes came out at 0.3 to 4 times the measured value."}, "notes": ["The crystal is taken as perfectly ordered, and any mixing of its elements on one kind of site, as in a solid solution, would usually lower the conductivity, and greatly if their masses differ widely.", "Wavevectors q are in the reciprocal axes of the conventional cell.", "The remaining notes are on the crystal's structure and ground state.", "The gap in r²SCAN+rVV10 is typically 20 to 30% too narrow, by our tests."], "caution": "Some of these results are doubtful; see the notes after them.", "values": {"conductivity_W_per_m_K": null}, "structure": {"cell": {"a": 5.849, "b": 4.732, "c": 19.899}, "sites": [["Ba", "4c", 0.2392, 0.25, 0.0834], ["C", "4c", 0.1847, 0.25, 0.8528], ["O", "4c", 0.1654, 0.25, 0.2174], ["N", "4c", -0.0083, 0.25, 0.869], ["H", "8d", 0.1122, 0.0882, 0.2431], ["S", "4c", 0.4529, 0.25, 0.8298], ["Cl", "4c", 0.2389, 0.25, 0.4774]], "relaxed_in": "r²SCAN+rVV10", "starting_structure": "a calculated one from the Materials Project"}, "ground_state": {"method": "r²SCAN+rVV10", "program": "dft", "energy_above_hull_meV_per_atom": 105, "magnetic_order": "none"}, "notes_on_the_results": {"notes": ["The conductivity isn't settled, since at 600 K the calculated widths of its phonons are on average 84.8% of their frequencies, counting none as over 100%, and we trust this perturbation theory only up to 8%. Without four-phonon scattering, whose calculated rates are unsure once they are so high, the mean width would be 8.6%. The fitted force constants give no imaginary phonon.", "Much of the heat would pass by tunnelling between modes, which this method overestimates in a crystal of weakly bound layers, chains or molecules. The solution itself came to 1.15 W/(m K), as a mean over directions. That and the figures below may be far off, and count as no values. In our tests, crystals that were too anharmonic mostly came out at 0.4 to 0.9 times their measured conductivities, but CuI at 4 times. The force constants were fitted to the forces in 46 randomly displaced supercells, with Born charges found by perturbation theory with r²SCAN.", "By direction, the solution came to 1.19 W/(m K) along a, 1.52 along b and 0.75 along c. The lowest isn't settled, since much of it is tunnelling between modes, which this method overestimates across weakly bound layers or chains.", "The heat capacity is 1.97 MJ/(m³ K). In displacements as large as classical thermal motion's, the cubic forces are 29% of the harmonic ones. The strongest bonds set that figure, which says little of a loosely held atom. Over all the modes, most of which carry little heat, the phonons' widths are on average 84.8% of their frequencies, and would be 8.6% without four-phonon scattering. Four-phonon collisions make 89% of the scattering of those that carry the heat.", "Half of the heat is carried by phonons below 37 cm⁻¹, and nine tenths below 140, in a spectrum that reaches 3664 and whose widest gap runs from 2142 to 3590. Half is carried by free paths of over 0.34 nm, in modes that hold 0.64% of the heat capacity. Half is carried by phonons that are faster than 1.9 km/s, and half by those that live longer than 0.16 ps. These medians follow whichever modes still carry the heat, so more scattering can raise them.", "By frequency, in steps of 20 cm⁻¹ from zero, the shares of the heat are 27, 30, 14, 8, 4, 4, 5, 3 and 4%, with 3% above 180. By branch, counted from the lowest at each wavevector, the first 6 carry 23, 19, 10, 7, 9 and 4%, and the other 90 together 28%.", "These are the 8 modes with the largest shares of the heat on this mesh of 147 wavevectors, each with its number of equivalent wavevectors, its frequency, speed and lifetime, and their joint share: branch 1 at q = (1/7, 0, 0), ×2, 15 cm⁻¹, 1.9 km/s, 2.6 ps, 8.6%; branch 1 at q = (0, 0, 1/3), ×2, 11 cm⁻¹, 1.9 km/s, 2.8 ps, 5.8%; branch 2 at q = (0, 1/7, 0), ×2, 25 cm⁻¹, 2.4 km/s, 0.66 ps, 4.5%; branch 2 at q = (0, 0, 1/3), ×2, 14 cm⁻¹, 2.4 km/s, 1.1 ps, 3.6%; branch 5 at q = (1/7, 0, 1/3), ×4, 40 cm⁻¹, 3.7 km/s, 0.16 ps, 3.3%; branch 1 at q = (1/7, 0, 1/3), ×4, 19 cm⁻¹, 1.9 km/s, 0.60 ps, 3.1%; branch 2 at q = (1/7, 0, 0), ×2, 17 cm⁻¹, 1.9 km/s, 0.80 ps, 2.8%; branch 3 at q = (0, 0, 1/3), ×2, 18 cm⁻¹, 3.2 km/s, 0.46 ps, 2.6%. The modes nearest Γ also stand for the longer waves that the mesh misses, so their shares, and those of the lowest frequencies, depend on the mesh. The four-phonon rates are sampled at random, so the lifetime and share of a mode that is scattered mostly that way can be far off.", "It would be 37% higher without four-phonon scattering, the same with one isotope of each element, and the same by relaxation times, which treat every collision as resisting the flow. Tunnelling between modes gives 98% of it, or 1.1 W/(m K), which is left out of the shares of the heat above. In grains of 100 nm, whose walls scatter every phonon, it is 1.15 W/(m K), or 100% as much. That includes 1.1 W/(m K) of tunnelling, which was calculated again with the walls' scattering added to the modes' widths. Of the heat in those grains, tunnelling aside, half is carried below 37 cm⁻¹ and nine tenths below 141, and the lowest three branches carry 52%. Tunnelling isn't calculated again for the mean values without four-phonon scattering and with one isotope of each element, but is held at 1.1 W/(m K).", "By the fitted force constants, the lowest optical mode at Γ is 26 cm⁻¹, moving the atoms mostly along a, with 65% of its kinetic energy on Ba and 17% on Cl; and the lowest mode of the waves that double the cell, at q = (0, 0, 1/2), is 16 cm⁻¹, moving the atoms mostly along a, with 57% of its kinetic energy on Ba, 15% on Cl and 12% on S. Under 40 cm⁻¹ the fit can be off by tens of cm⁻¹, and can hide a weak instability. A mode can be low because its atoms are heavy, so these shares needn't show which atom is held most loosely.", "At 600 K its phonons are strongly damped. Heat then also shifts their frequencies, which is left out, and can change the value by a third or more. The widths and the four-phonon share may be too high, and the conductivity too low, since the crystal has stiff bonds, with phonons up to 3664 cm⁻¹, and where such bonds swing, as in a molecular ion, this method can overstate four-phonon scattering. Hydrogen's zero-point motion is large, and its effect on the force constants is left out. In our test, r²SCAN gave LiH 1.5 times its measured conductivity, and NaH 3 times a pressed pellet's.", "A separate calculation of its harmonic spectrum, by frozen waves, found no imaginary mode at its own wavevectors."]}, "run_times": {"this_property": ["Drawing of randomly displaced supercells: 2 s on 4 vCPUs (AMD EPYC).", "r²SCAN+rVV10 single point, 50 runs: from 10 s (96 atoms, 3 k-points) to 27 s (160 atoms, 3 k-points) on 16 vCPUs (AMD EPYC), summing to 14 min.", "r²SCAN DFPT permittivity and Born charges with their ground state (32 atoms, 16 k-points, further k-points of its own for the field's response): 23 s on 16 vCPUs (AMD EPYC).", "phono3py and FourPhonon, phonon Boltzmann transport with three-phonon scattering and randomly sampled four-phonon processes, after a fit of force constants to given forces (32 atoms, 147 three-phonon q-points): 5.9 min on 16 vCPUs (AMD EPYC).", "Together these used 5.4 vCPU-hours."]}}